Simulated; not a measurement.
{"formula": "Tl2SnO3", "space_group": "Pnma", "property": "Seebeck coefficient against doping and temperature", "of": {"carriers": "electrons"}, "method": {"name": "Boltzmann equation at a constant relaxation time, on HSE06's bands with spin–orbit coupling, as our own script fitted them to its levels and r²SCAN's", "program": "The DFT code and BoltzTraP2 26.3.1", "known_error": "In our only tests with gaps over 1 eV in r²SCAN, on three oxides and TiCoSb, whose gaps reach 2.2 eV, it fell short of all 14 measured coefficients, typically by a third. Our checks add no k-points between the lines that a note describes, so a value can occasionally be off by several times what they show, above all where many bands cross near an edge, as in a supercell."}, "notes": ["Each mass is that of one parabolic band with as many electrons and the same conductivity or Seebeck coefficient.", "The values without an axis are for grains of all orientations side by side.", "While one sign of carrier conducts, the coefficient depends on how the relaxation time changes with energy, and not on its length. The second set of values has scattering in proportion to the density of states, which in doped crystals missed measurements by more, nearly always falling short, and sometimes had the wrong sign.", "The highest power factor is sought among the dopings of 10¹⁷ to 10²¹ per cm³ that give the coefficient the carriers' own sign, and leave the Fermi level within 0.5 eV of the gap.", "Doping only moves the Fermi level in the static crystal's bands, which is crude at 10²¹ per cm³. Phonon drag and polarons are left out, and whether the crystal can be so doped or so heated isn't calculated.", "The remaining notes are on the crystal's structure and ground state.", "The gap in r²SCAN is typically 20 to 30% too narrow, by our tests."], "values": {"net_doping_per_cm3": [1e+18, 1e+19, 1e+20, 1e+21], "seebeck_coefficient_microvolt_per_K": {"300 K": [-376, -205, -148, -37], "600 K": [-577, -386, -226, -76], "900 K": [-660, -464, -276, -106]}, "seebeck_coefficient_with_scattering_by_density_of_states_microvolt_per_K": {"300 K": [-300, -118, 8, -41], "600 K": [-418, -226, -76, -66], "900 K": [-512, -317, -149, -86]}, "seebeck_coefficient_by_axis_microvolt_per_K": {"a": {"300 K": [-359, -181, -101, -45], "600 K": [-526, -337, -190, -86], "900 K": [-631, -435, -257, -115]}, "b": {"300 K": [-405, -245, -182, -36], "600 K": [-622, -429, -250, -77], "900 K": [-684, -486, -292, -110]}, "c": {"300 K": [-359, -180, -104, -29], "600 K": [-523, -333, -184, -56], "900 K": [-613, -417, -236, -77]}}, "conductivity_over_relaxation_time_1e18_per_ohm_m_s": {"300 K": [0.084, 0.83, 7.5, 57], "600 K": [0.074, 0.73, 6.9, 57], "900 K": [0.066, 0.66, 6.4, 57]}, "conductivity_over_relaxation_time_by_axis_1e18_per_ohm_m_s": {"a": {"300 K": [0.075, 0.72, 4.5, 24], "600 K": [0.048, 0.46, 3.7, 25], "900 K": [0.036, 0.35, 3.2, 26]}, "b": {"300 K": [0.092, 0.95, 13, 120], "600 K": [0.12, 1.2, 13, 120], "900 K": [0.12, 1.2, 13, 120]}, "c": {"300 K": [0.085, 0.81, 5.1, 26], "600 K": [0.054, 0.52, 4.1, 24], "900 K": [0.038, 0.38, 3.4, 23]}}, "undoped_seebeck_coefficient_microvolt_per_K": {"900 K": -295}, "undoped_seebeck_coefficient_with_scattering_by_density_of_states_microvolt_per_K": {"900 K": -680}, "undoped_seebeck_coefficient_by_axis_microvolt_per_K": {"a": {"900 K": -463}, "b": {"900 K": -185}, "c": {"900 K": -608}}, "undoped_conductivity_over_relaxation_time_1e18_per_ohm_m_s": {"900 K": 0.00034}, "undoped_conductivity_over_relaxation_time_by_axis_1e18_per_ohm_m_s": {"a": {"900 K": 0.00016}, "b": {"900 K": 0.00069}, "c": {"900 K": 0.00016}}, "undoped_carriers_of_each_sign_per_cm3": {"900 K": 3200000000000000.0}, "fermi_level_above_the_conduction_band_bottom_eV": {"300 K": [-0.04, 0.03, 0.14, 0.32], "600 K": [-0.17, -0.04, 0.09, 0.32], "900 K": [-0.33, -0.16, 0.04, 0.31]}, "conductivity_mass_in_electron_masses": {"300 K": [0.33, 0.34, 0.38, 0.49], "600 K": [0.38, 0.39, 0.41, 0.49], "900 K": [0.42, 0.43, 0.44, 0.5]}, "seebeck_mass_in_electron_masses": {"300 K": [0.4, 0.47, 1.3, 1.2], "600 K": [0.95, 1.0, 1.3, 1.3], "900 K": [1.2, 1.2, 1.3, 1.3]}, "highest_power_factor_over_relaxation_time_1e10_W_per_m_K2_s": {"300 K": 22, "600 K": 46, "900 K": 71}, "doping_at_that_power_factor_per_cm3": {"300 K": 2e+20, "600 K": 3e+20, "900 K": 5e+20}, "seebeck_coefficient_at_that_power_factor_microvolt_per_K": {"300 K": -112, "600 K": -150, "900 K": -157}, "gap_of_these_bands_eV": 1.68}, "structure": {"cell": {"a": 10.265, "b": 3.247, "c": 12.603}, "sites": [["Tl", "4c", 0.1416, 0.25, 0.1063], ["Tl", "4c", 0.2975, 0.25, 0.3469], ["Sn", "4c", 0.0348, 0.25, 0.6102], ["O", "4c", 0.049, 0.25, 0.3115], ["O", "4c", 0.2046, 0.25, 0.692], ["O", "4c", 0.3945, 0.25, 0.0123]], "relaxed_in": "r²SCAN", "starting_structure": "a calculated one from the Materials Project"}, "ground_state": {"method": "r²SCAN", "program": "dft", "energy_above_hull_meV_per_atom": 0, "magnetic_order": "none"}, "notes_on_the_results": {"notes": ["The bands are r²SCAN's, corrected by a fit to HSE06's own levels at 36 k-points. Near the edges the fit misses a point that is left out of it by about 2 meV, on average.", "The bands have a gap of 1.68 eV, against a gap of 1.39 eV in r²SCAN with spin–orbit coupling.", "The sums count the calculated bands' states within 1.2 eV of the band edges, with BoltzTraP2's limit on the Fermi function's argument (fd._FD_XMAX) set to 60. For the second set, our script finds the mean squared velocity at each energy in bins of 0.005 meV, on up to eight randomly shifted k-meshes.", "BoltzTraP2 interpolated the bands from 648 k-points that symmetry leaves distinct, and misses further points near the edges by about 3 meV. The crystal's lattice planes lie up to 12.6 Å apart, so each k-point near a band edge was put on a line of 12 across the zone, at right angles to those planes. As a check, the sums were repeated with lines of half as many, and with a Fourier series that is smoother from one line to the next, each time with other random shifts. That changes the given tables of Seebeck coefficients and conductivities by 1% or less, with a coefficient's size taken as at least 86 μV/K and at most 500.", "The undoped values hang on the gap, and the coefficient above all on the assumption that electrons and holes have the same relaxation time. At 900 K they hold only for a perfect crystal, since a real one's defects can outnumber so few carriers. At 300 and 600 K so few carriers cross the gap that they aren't given."]}, "run_times": {"this_property": ["r²SCAN+SOC single point with band energies, 12 runs (24 atoms, 24 k-points): from 22 s (bands at 6 k-points) to 88 s (bands at 46 k-points) on 16 vCPUs (Intel Xeon), summing to 11 min.", "Gaussian-process model of a hybrid's correction to the bands, 3 runs: 1 to 2 s each on 4 vCPUs (AMD EPYC), summing to 5 s.", "HSE06+SOC single point with band energies, 5 runs (24 atoms, 10 k-points, bands at 6 k-points, light settings): 2.5 to 3.2 min each on 32 vCPUs (Intel Xeon), summing to 14 min.", "r²SCAN+SOC single point with band energies, 4 runs (24 atoms, 24 k-points, bands at 67 k-points): 2.0 to 4.7 min each on 16 vCPUs (Intel Xeon), summing to 12 min.", "BoltzTraP2, band interpolation and Boltzmann transport, 3 runs (24 atoms, 12 bands): from 21 s to 33 s (both of those: 648 irreducible k-points) on 4 vCPUs (Intel Xeon), summing to 85 s.", "Together these used 14 vCPU-hours."]}}